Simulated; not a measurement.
{"formula": "Ba5Se4S", "space_group": "Immm", "property": "point defect", "of": {"defect": "interstitial Ba"}, "method": {"name": "HSE06 supercell at one k-point, with the atoms held where r²SCAN+rVV10 left them after a search in PBEsol, and corrected for its size", "program": "VASP 6.6.1, with our DFT code for the band gap and the permittivities, and pydefect 0.10.1 for the correction"}, "notes": ["Charges from +2 to 0 were calculated, in a supercell of 50 atoms whose images lie 11.4 Å apart. There, at one mean-value k-point, away from Γ, VASP relaxed seven defect structures with PBEsol, and then, with r²SCAN+rVV10, the best at each charge that the defect held. A relaxation stops, often at its first step in the second functional, once it is predicted to gain under 4 meV more in the first or 8 meV in the second, and that gain is counted. One that runs out of steps may have up to 50 meV left. The size correction (after Kumagai and Oba) uses a static permittivity of 12.1 to 12.5 by axis.", "Only its likeliest places were calculated, so a lower one may have been missed. Only the nearest neighbours are listed, so longer bonds may be left out.", "The remaining notes are on the crystal's structure and ground state.", "The gap in r²SCAN+rVV10 is typically 20 to 30% too narrow, by our tests."], "caution": "Some of these results are doubtful; see the notes after them.", "values": {"host_band_gap_eV": 2.84, "stable_charges": [2, 1, 0], "further_charges_may_be_stable": true, "transition_levels": [{"charges": "+2/+1", "above_valence_band_eV": null, "below_conduction_band_eV": null}, {"charges": "+1/0", "above_valence_band_eV": null, "below_conduction_band_eV": null}]}, "structure": {"cell": {"a": 4.64, "b": 6.57, "c": 23.216}, "sites": [["Ba", "2a", 0, 0, 0], ["Ba", "4i", 0, 0, 0.2007], ["Ba", "4i", 0, 0, 0.4036], ["Se", "4j", 0.5, 0, 0.0996], ["Se", "4j", 0.5, 0, 0.3016], ["S", "2d", 0.5, 0, 0.5]], "relaxed_in": "r²SCAN+rVV10", "starting_structure": "a calculated one from the Alexandria database"}, "ground_state": {"method": "r²SCAN+rVV10", "program": "our DFT code", "energy_above_hull_meV_per_atom": 4, "magnetic_order": "none"}, "notes_on_the_results": {"notes": ["VASP then ran HSE06 on three of the defect's structures and on the perfect cell, with the atoms held. Those are the states that were stable in r²SCAN or might become so, and the hybrid hasn't tested any other charge. The valence-band top is the perfect cell's highest level, moved by r²SCAN's step from its k-point to the true top, and the gap of 2.8 eV is HSE06's by our DFT code.", "A carrier is widely spread in the hybrid. In so small a cell its exchange with itself and the size correction then make its level too deep, so that isn't settled.", "As the Fermi level rises through the gap, the defect's charge goes from +2 to +1, then 0. (+2/+1) isn't settled, and came out 2.48 eV above the valence-band top and 0.36 eV below the conduction-band bottom. (+1/0) isn't settled, and came out 2.68 eV above the valence-band top and 0.16 eV below the conduction-band bottom. No negative state was found to be stable in the gap.", "Counting from the valence-band top, the study from r²SCAN+rVV10's energies, in the same gap, has (+2/+1) at 2.61 eV; (+1/0) at 2.82 eV.", "At a charge of +2, it has 1 S at 2.85 Å, 3 Se at 2.96 Å and 4 Ba at 3.33 to 3.40 Å. At a charge of +1, with one unpaired electron, it has 1 S at 2.87 Å, 3 Se at 2.99 Å and 4 Ba at 3.28 to 3.37 Å. At a charge of 0, it has 1 S at 2.87 Å, 3 Se at 2.98 Å and 4 Ba at 3.29 to 3.37 Å.", "At a charge of +1 and 0 a carrier has a wide orbital, which in so small a cell gains up to 0.07 eV too much by exchange with itself, so it may be bound that much less.", "No run was made at a negative charge, since the search stops where PBEsol shows no level of the defect's own for more electrons, so such a state isn't ruled out.", "In r²SCAN another spin lay about as low at a charge of 0. The hybrid wasn't run with that spin, so such a charge may be more stable than it seems here.", "HSE06 often makes so wide a gap too narrow, by a few tenths of an eV or, in the widest, by over 2 eV, so levels may lie further from one edge or both than is given, and one just inside the true gap may be missed."], "on_the_method": {"known_error": "This sort of defect wasn't checked systematically, but donors' levels deeper than 0.1 eV were 0.3 eV from measured ones on average, and anion vacancies' 0.5 eV."}}, "run_times": {"this_property": ["Our DFT code, r²SCAN single point, 2 runs (10 atoms): 9 s (25 k-points) and 16 s (120 k-points) on 4 vCPUs (AMD EPYC).", "Our DFT code, r²SCAN single point with band energies, 2 runs (10 atoms, 25 k-points): 10 s (bands at 13 k-points) and 20 s (bands at 59 k-points) on 4 vCPUs (AMD EPYC).", "Our DFT code, HSE06 single point with band energies (10 atoms, 25 k-points, bands at 4 k-points): 1.9 min on 16 vCPUs (Intel Xeon).", "Our DFT code, r²SCAN single point with band energies (10 atoms, 64 k-points, bands at 4 k-points): 31 s on 4 vCPUs (Intel Xeon).", "Our DFT code, r²SCAN DFPT Γ-point phonons, permittivity and Born charges with their ground state (10 atoms, 40 k-points, further k-points of its own for the field's response): 61 s on 16 vCPUs (Intel Xeon).", "pydefect, finite-size charge corrections, 8 runs: 1 to 3 s each on 4 vCPUs, summing to 19 s.", "Its runs, timed or not, include those on the perfect crystal, and the semilocal search for the defect's structures."]}}